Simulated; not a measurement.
{"material": "amorphous Al₀.₈Lu₀.₂O₁.₅ on Si", "family": "amorphous insulators on silicon, germanium and other cubic channels", "design": {"channel": "Si", "host": "Al", "guest": "Lu", "share": 0.2, "nitrogen": 0}, "what": "one cell of amorphous Al₀.₈Lu₀.₂O₁.₅", "formula": "Al37Lu9O69", "method": "Quenched from the melt with the learned potential PET-MAD, which also gave the vibrations, and relaxed with its cell in r²SCAN (our DFT code). The gap with vibrations is from one snapshot, so its difference from the gap at rest is noisy. A gap is at Γ. It passes over one filled level for every 20 anions, and up to as many empty ones that are spread over fewer than ten atoms. Our DFT code is version 0.2.0, and VASP is version 6.6.1, in our patched build r10. PET-MAD gives forces in two ways, as the gradient of its energy and by a quicker direct prediction, which needn't agree with it. This cell was quenched with the gradient, and the glasses in the method's own check against measurements with the direct forces. The optical permittivity is from r²SCAN in VASP.", "check_against_measurements": {"summary": "This method failed its check, against internal photoemission from one group on 12 channels and photoemission from seven groups on silicon. Between channels, a change in the insulator's conduction edge over the channel's valence edge was 0.68 eV off (root mean square), where 0.5 was allowed and predicting no change gives 0.70. A change of insulator was 0.69 eV off for electrons, against 0.64, and 0.87 for holes, against 0.92. Without silica, both were about twice as far off as predicting no change. Against internal photoemission, the conduction edges of insulators other than silica lay 0.5 eV too low on silicon, on average, and 0.5 eV too high on germanium. Barriers for holes were 0.7 eV too high on average, and Al₂O₃'s and HfO₂'s on silicon 0.9 to 2.3 eV too high. Nine of the alloy channels weren't compared, SiGe among them. The channel's gap, which the barrier for electrons subtracts, is unchecked, as are the density, the permittivity and the bonds.", "properties": {}}, "caveats": ["By our own rule, a cell is partly crystallised if its cations' strongest Bragg peak is over half a perfect crystal's. Glassy ones have 0.15 to 0.4 of it, and some lie between.", "The hybrid's gaps of these glasses can miss those of real films by about 2 eV either way. Silica's is 9.9 eV against a measured 8.9 (Afanas'ev and Stesmans, 2000)."], "quench_ps": 13.8, "partly_crystallised": false, "density_g_cm3": 4.334, "optical_permittivity_zz": 2.854, "gap_ev": {"r2scan": 4.433, "hse06": 5.552, "dielectric_dependent_pbe0": 7.289, "dielectric_dependent_pbe0_with_vibrations": 6.946}, "cations": {"Al": {"anions_around": 4.324, "median_bond_angstrom": 1.785}, "Lu": {"anions_around": 6.667, "median_bond_angstrom": 2.26}}, "largest_force_left_ev_angstrom": 0.054, "structure_from_learned_potential": {"lattice_angstrom": [[11.213, 0.0, 0.0], [0.0, 11.213, 0.0], [0.0, 0.0, 11.213]], "sites_fractional": [["O", 0.2828, 0.3177, 0.1631], ["Al", 0.8979, 0.9721, 0.5329], ["Al", 0.1242, 0.9683, 0.0404], ["O", 0.9066, 0.8013, 0.8032], ["O", 0.8394, 0.6952, 0.0236], ["O", 0.0375, 0.4154, 0.689], ["O", 0.7467, 0.1669, 0.3097], ["Al", 0.28, 0.4358, 0.9116], ["O", 0.1269, 0.7152, 0.8144], ["O", 0.611, 0.7043, 0.166], ["O", 0.7922, 0.9718, 0.6556], ["O", 0.6965, 0.5746, 0.3406], ["O", 0.2869, 0.288, 0.8734], ["O", 0.6411, 0.8325, 0.7266], ["O", 0.8773, 0.7245, 0.3379], ["Al", 0.4454, 0.7204, 0.1459], ["Lu", 0.3126, 0.2119, 0.343], ["O", 0.0627, 0.6508, 0.6147], ["O", 0.8429, 0.1456, 0.063], ["Lu", 0.5824, 0.1114, 0.8993], ["Al", 0.2873, 0.9289, 0.27], ["Al", 0.4404, 0.501, 0.7423], ["Al", 0.9054, 0.4263, 0.7778], ["Lu", 0.2589, 0.0236, 0.5933], ["Al", 0.4179, 0.7357, 0.5631], ["O", 0.178, 0.496, 0.0089], ["Al", 0.0232, 0.7881, 0.6912], ["Al", 0.5311, 0.7443, 0.7952], ["Al", 0.1053, 0.5646, 0.7426], ["O", 0.94, 0.5402, 0.454], ["O", 0.3098, 0.8314, 0.6305], ["O", 0.4678, 0.6463, 0.6865], ["O", 0.0372, 0.297, 0.0601], ["O", 0.8039, 0.3933, 0.6702], ["O", 0.4265, 0.4881, 0.9098], ["Al", 0.2505, 0.6812, 0.3417], ["O", 0.5647, 0.9417, 0.3025], ["O", 0.6208, 0.3018, 0.5407], ["O", 0.4726, 0.8739, 0.0844], ["Al", 0.0196, 0.4193, 0.5239], ["O", 0.3956, 0.4162, 0.6173], ["Al", 0.9643, 0.7123, 0.9252], ["O", 0.97, 0.5616, 0.8498], ["O", 0.0036, 0.0795, 0.5906], ["Al", 0.5077, 0.0003, 0.1689], ["O", 0.1156, 0.9169, 0.7153], ["O", 0.8775, 0.3567, 0.9142], ["O", 0.3654, 0.0533, 0.2116], ["Al", 0.8532, 0.5686, 0.3236], ["Al", 0.6086, 0.5173, 0.2151], ["Al", 0.9379, 0.2191, 0.9637], ["Al", 0.6632, 0.3352, 0.6891], ["O", 0.3255, 0.718, 0.041], ["O", 0.3776, 0.1653, 0.642], ["O", 0.2167, 0.9075, 0.93], ["Al", 0.2032, 0.6337, 0.0771], ["O", 0.1894, 0.1227, 0.7594], ["Al", 0.5236, 0.1766, 0.5823], ["Al", 0.0421, 0.1639, 0.4271], ["O", 0.6318, 0.3694, 0.2605], ["O", 0.59, 0.4445, 0.7752], ["Lu", 0.2416, 0.2999, 0.6691], ["Lu", 0.9851, 0.8119, 0.2026], ["O", 0.7547, 0.9279, 0.4448], ["O", 0.5556, 0.7922, 0.4996], ["Al", 0.0459, 0.0635, 0.7396], ["Al", 0.5754, 0.4366, 0.9353], ["O", 0.476, 0.1626, 0.4195], ["O", 0.3522, 0.7808, 0.2716], ["O", 0.9641, 0.1146, 0.8553], ["O", 0.4021, 0.0489, 0.9212], ["O", 0.1225, 0.1776, 0.2813], ["Al", 0.3705, 0.8892, 0.9687], ["O", 0.6599, 0.5035, 0.0563], ["Al", 0.6558, 0.9058, 0.5817], ["O", 0.1895, 0.1816, 0.4987], ["Al", 0.3228, 0.4744, 0.4925], ["O", 0.1783, 0.1155, 0.0287], ["O", 0.6054, 0.0883, 0.0947], ["Lu", 0.6758, 0.7786, 0.337], ["O", 0.9746, 0.9224, 0.0326], ["O", 0.3982, 0.8168, 0.8349], ["O", 0.9546, 0.8264, 0.5517], ["Lu", 0.9776, 0.4756, 0.0446], ["O", 0.6072, 0.1926, 0.7306], ["Al", 0.6898, 0.6601, 0.0314], ["O", 0.8087, 0.9263, 0.1967], ["O", 0.1759, 0.4298, 0.5133], ["Al", 0.801, 0.0245, 0.3211], ["O", 0.453, 0.5515, 0.1883], ["Al", 0.271, 0.1355, 0.8976], ["O", 0.1082, 0.7374, 0.3644], ["O", 0.5973, 0.2869, 0.9706], ["O", 0.0567, 0.688, 0.0622], ["O", 0.2474, 0.4988, 0.7687], ["O", 0.3639, 0.3997, 0.3644], ["Al", 0.4833, 0.0069, 0.4193], ["Al", 0.7762, 0.8924, 0.7902], ["Al", 0.1525, 0.2309, 0.138], ["Al", 0.3322, 0.454, 0.2225], ["O", 0.7359, 0.9675, 0.9203], ["Al", 0.8286, 0.9898, 0.0473], ["O", 0.225, 0.5736, 0.2275], ["O", 0.3248, 0.968, 0.4202], ["Lu", 0.746, 0.3232, 0.4093], ["O", 0.5482, 0.0157, 0.564], ["O", 0.945, 0.0353, 0.3865], ["O", 0.1552, 0.9119, 0.1859], ["Lu", 0.6927, 0.2462, 0.1337], ["Al", 0.2415, 0.8255, 0.7835], ["O", 0.8919, 0.4804, 0.2067], ["O", 0.336, 0.6321, 0.4679], ["Al", 0.9965, 0.6954, 0.4696], ["O", 0.6008, 0.6805, 0.9118], ["O", 0.9515, 0.2949, 0.4536]]}, "structure_after_r2scan": {"lattice_angstrom": [[11.025, 0.077, -0.024], [0.077, 11.357, -0.049], [-0.024, -0.049, 11.252]], "sites_fractional": [["O", 0.2799, 0.3169, 0.166], ["Al", 0.8967, 0.9716, 0.5327], ["Al", 0.1248, 0.9709, 0.0421], ["O", 0.9053, 0.7999, 0.8022], ["O", 0.8413, 0.6959, 0.0217], ["O", 0.0408, 0.4199, 0.6845], ["O", 0.7453, 0.1648, 0.3151], ["Al", 0.2784, 0.4387, 0.9118], ["O", 0.1251, 0.7176, 0.8162], ["O", 0.6091, 0.7088, 0.1628], ["O", 0.7906, 0.9683, 0.6563], ["O", 0.6963, 0.5792, 0.3385], ["O", 0.2768, 0.293, 0.8712], ["O", 0.6406, 0.83, 0.7269], ["O", 0.8777, 0.7258, 0.3374], ["Al", 0.4427, 0.7186, 0.1395], ["Lu", 0.3092, 0.2133, 0.3435], ["O", 0.0666, 0.654, 0.6143], ["O", 0.837, 0.1467, 0.0573], ["Lu", 0.5876, 0.1184, 0.8999], ["Al", 0.285, 0.9251, 0.2729], ["Al", 0.4406, 0.5014, 0.7451], ["Al", 0.9051, 0.4299, 0.7704], ["Lu", 0.2662, 0.0226, 0.5982], ["Al", 0.4178, 0.732, 0.5651], ["O", 0.1716, 0.4916, 0.0099], ["Al", 0.0239, 0.7902, 0.6908], ["Al", 0.5325, 0.7425, 0.7963], ["Al", 0.1063, 0.5681, 0.7413], ["O", 0.9446, 0.5434, 0.4529], ["O", 0.3086, 0.827, 0.6338], ["O", 0.4681, 0.645, 0.6896], ["O", 0.0278, 0.2975, 0.0608], ["O", 0.8049, 0.3957, 0.6591], ["O", 0.4285, 0.4826, 0.9109], ["Al", 0.2545, 0.6788, 0.3402], ["O", 0.5644, 0.9407, 0.3028], ["O", 0.6193, 0.2957, 0.541], ["O", 0.4628, 0.8763, 0.083], ["Al", 0.0223, 0.4207, 0.5206], ["O", 0.3991, 0.4163, 0.6194], ["Al", 0.968, 0.7124, 0.9227], ["O", 0.9692, 0.5624, 0.8452], ["O", 0.9979, 0.0811, 0.5912], ["Al", 0.5042, 0.9979, 0.1707], ["O", 0.1144, 0.9184, 0.7181], ["O", 0.8754, 0.3585, 0.9039], ["O", 0.3617, 0.0513, 0.2195], ["Al", 0.8556, 0.5713, 0.3234], ["Al", 0.613, 0.5157, 0.2152], ["Al", 0.9315, 0.2221, 0.9592], ["Al", 0.6653, 0.3341, 0.6873], ["O", 0.328, 0.6973, 0.0358], ["O", 0.381, 0.1666, 0.649], ["O", 0.2196, 0.9103, 0.9323], ["Al", 0.2028, 0.626, 0.0796], ["O", 0.1868, 0.1243, 0.7588], ["Al", 0.5259, 0.1722, 0.5843], ["Al", 0.0406, 0.1614, 0.4288], ["O", 0.6397, 0.372, 0.2645], ["O", 0.5947, 0.4427, 0.7772], ["Lu", 0.2424, 0.2998, 0.6672], ["Lu", 0.9844, 0.8111, 0.1991], ["O", 0.7532, 0.9274, 0.4449], ["O", 0.5569, 0.7882, 0.5013], ["Al", 0.0425, 0.0641, 0.7386], ["Al", 0.581, 0.437, 0.9368], ["O", 0.4717, 0.1571, 0.424], ["O", 0.3521, 0.7776, 0.2675], ["O", 0.9592, 0.1163, 0.8536], ["O", 0.4022, 0.0613, 0.9166], ["O", 0.1169, 0.1808, 0.282], ["Al", 0.3773, 0.9109, 0.9596], ["O", 0.6658, 0.5054, 0.0576], ["Al", 0.6545, 0.9014, 0.5828], ["O", 0.1901, 0.1752, 0.5], ["Al", 0.3289, 0.4724, 0.492], ["O", 0.176, 0.1179, 0.0297], ["O", 0.5973, 0.0886, 0.0965], ["Lu", 0.6733, 0.7768, 0.3377], ["O", 0.9747, 0.9236, 0.0295], ["O", 0.4028, 0.8241, 0.836], ["O", 0.9561, 0.8275, 0.5507], ["Lu", 0.9707, 0.477, 0.04], ["O", 0.6159, 0.1924, 0.7308], ["Al", 0.6905, 0.6607, 0.0316], ["O", 0.8095, 0.9306, 0.1941], ["O", 0.1806, 0.4248, 0.5091], ["Al", 0.7991, 0.0222, 0.3222], ["O", 0.4562, 0.5475, 0.1904], ["Al", 0.2647, 0.1438, 0.8972], ["O", 0.1118, 0.7395, 0.364], ["O", 0.6006, 0.2895, 0.9754], ["O", 0.0588, 0.6896, 0.0616], ["O", 0.2506, 0.5041, 0.7701], ["O", 0.3705, 0.3969, 0.3645], ["Al", 0.4807, 0.0039, 0.4199], ["Al", 0.7748, 0.892, 0.7906], ["Al", 0.1465, 0.2335, 0.1394], ["Al", 0.3354, 0.4511, 0.2241], ["O", 0.7326, 0.9678, 0.92], ["Al", 0.8283, 0.9915, 0.0456], ["O", 0.2248, 0.5692, 0.2302], ["O", 0.3241, 0.9578, 0.4237], ["Lu", 0.7498, 0.3213, 0.4146], ["O", 0.544, 0.011, 0.5664], ["O", 0.9452, 0.0337, 0.3874], ["O", 0.1521, 0.9147, 0.187], ["Lu", 0.6887, 0.2408, 0.1413], ["Al", 0.2422, 0.8253, 0.7873], ["O", 0.8962, 0.4859, 0.2061], ["O", 0.3395, 0.6289, 0.4672], ["Al", 0.0001, 0.6979, 0.4688], ["O", 0.601, 0.6756, 0.911], ["O", 0.9533, 0.2961, 0.4545]]}, "run_times": ["r²SCAN and HSE06 on the channel's crystal in our DFT code (8 atoms): 26 s on 16 vCPUs (Intel Xeon).", "melt and quench of the insulator on the channel with PET-MAD, 10 runs (229 atoms): 524 to 1,152 s each on 16 vCPUs (AMD EPYC, Intel Xeon).", "r²SCAN relaxation of the stack in our DFT code, 10 runs (229 atoms): 95 to 261 s each on 16 vCPUs (AMD EPYC, Intel Xeon).", "melt, quench and vibrations of the glass with PET-MAD, on its energy's gradient, 6 runs (115 atoms): 3,887 to 4,027 s each on 4 vCPUs (AMD EPYC).", "r²SCAN relaxation of the glass in our DFT code, 6 runs (115 atoms): 118 to 233 s each on 16 vCPUs (AMD EPYC, Intel Xeon).", "levels of the glass in our DFT code, once with HSE06 and twice with dielectric-dependent PBE0, 6 runs (115 atoms): 235 to 729 s each on 16 vCPUs (AMD EPYC, Intel Xeon)."]}